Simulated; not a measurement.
{"material": "amorphous SiO₂/largely crystalline HfO₂ with an oxide layer of 75% Ta and 25% Ba", "family": "dipole layers between amorphous silica and largely crystalline hafnia", "design": {"dopant": "Ta", "codopant": "Ba", "share": 25}, "added_cations_1e14_per_cm2": {"Ba": 1.81, "Ta": 5.44}, "method": "Learned potentials made this structure. NEP89 quenched the two films, and PET-MAD relaxed them, and then, with every mass set to 25 u, melted the middle of the stack at 5000 K, held it at 3200 K for 4.5 ps, cooled it to 1400 K in 9 ps and then to 100 K, and relaxed it. r²SCAN at 500 eV (PAW, Γ point, dipole correction) then relaxed it for up to 12 steps, towards 0.12 eV/Å. Atoms tagged 0 stayed where the potentials put them, and those tagged 2 moved as one body. The undoped stacks' and crystalline oxides' values were calculated beforehand in the DFT code, with the same PAW files. A threshold shift is the vacuum step of a blank, which is the same stack with a layer of HfO₂, less this stack's.", "check_against_measurements": "This method missed its check: for six elements, differences between mean shifts were 0.32 V off, where 0.25 was allowed and predicting no change gives 0.44. That supports a large change's direction, and not its size. The other quantities are unchecked. No measured shift was compared for Ba.", "limits": "There is no silicon channel, gate metal or fixed charge, and the layer was put at the interface by hand. The potentials have no explicit long-range electrostatics. PET-MAD's energies favour large dipoles more than r²SCAN's do, so it probably exaggerates differences between layers. The slab's free faces can set its gap. The melt's height is fixed by an assumed volume for each oxide, which the added thickness mostly repeats.", "note": "This is one small glass. Its step scatters from glass to glass by 0.6 to 1.2 V, depending on the layer, so only the mean of many is a prediction. A state's shares are as the DFT code divides it among the atoms, and another division would give other shares.", "zero_of_the_shifts": "The blank only adds HfO₂ to HfO₂, which should shift nothing, yet its vacuum step lies 0.26 ± 0.05 V from that of the stack with no layer, for an unknown cause. So the zero of these shifts is unsure by about that much, and those from the blank were mostly more negative than the measured ones.", "threshold_shift_of_all_cells_V": {"mean": -0.51, "standard_error": 0.082, "cells": 127, "mean_from_the_stack_with_no_layer": -0.246}, "r2SCAN": {"vacuum_step_hafnia_less_silica_eV": -2.497, "slab_gap_eV": 2.255, "highest_filled_state_shares": {"Si": 0.05, "O": 0.93, "Hf": 0.0, "Ta": 0.0, "Ba": 0.01}, "lowest_empty_state_shares": {"Si": 0.0, "O": 0.34, "Hf": 0.05, "Ta": 0.61, "Ba": 0.0}, "threshold_shift_V": 0.954, "largest_force_left_eV_per_angstrom": 0.065, "dopants": {"Ba": {"effective_coordination_number": 3.63, "oxygen_bond_angstrom": 2.593, "share_of_its_oxygens_on_Si": 0.88, "share_of_its_oxygens_on_Hf": 0.25}, "Ta": {"effective_coordination_number": 5.05, "oxygen_bond_angstrom": 1.95, "share_of_its_oxygens_on_Si": 0.12, "share_of_its_oxygens_on_Hf": 0.73}}, "Si_O_Si_bridges": 43, "oxygens_on_one_Si": 10, "O_O_bonds": 0}, "structure_from_the_learned_potentials": {"cell_angstrom": [10.5, 10.5, 30.0], "elements": "Si O Si Si Si O O O O Si O O Si O O O O O Si O O Si O O Si Si O Si O Si O O O O Si O O Si O Si O O O Si Si O Si Si Si O Si O O O Si O O O O O O O O Si O O O O O Si O O Hf O Hf O O O O O O Hf O O O Hf Hf O Hf O O Hf Hf Hf O O Hf O Hf O O Hf Hf Hf O Hf O O O Hf O O Hf Hf Hf O O O O O O Hf O O Hf O O O O O O O O O O Hf O O Hf Hf O O O O Ta O O O O O O O Ta O Ta O O O O O O O O O Ta Ta Ba Ta Ba", "tags": "0000100111000100000111001101100111011011100001101100001110011011110010002212121222122121222221112111211221222211221221211221112222211111121111111111111111111111111111111", "positions_angstrom": [[8.664, 9.329, 6.376], [10.185, 8.838, 6.316], [7.684, 6.596, 6.23], [7.259, 2.282, 8.655], [8.661, 8.933, 11.316], [2.057, 10.131, 6.298], [5.978, 1.662, 7.862], [2.767, 5.613, 11.447], [4.708, 7.488, 12.016], [2.814, 2.393, 9.226], [9.453, 3.037, 5.383], [3.985, 9.291, 7.773], [4.941, 5.082, 6.403], [10.193, 1.549, 10.782], [10.035, 4.465, 7.632], [1.264, 8.725, 8.361], [8.048, 9.364, 7.896], [1.68, 3.224, 8.429], [7.469, 8.053, 8.696], [1.628, 10.176, 10.412], [3.67, 7.234, 9.589], [1.851, 9.971, 13.542], [6.226, 5.941, 5.886], [8.746, 0.332, 5.766], [5.278, 4.37, 9.321], [4.068, 6.439, 10.964], [8.416, 2.32, 7.54], [8.628, 1.419, 11.209], [4.195, 3.194, 9.442], [5.539, 1.998, 6.316], [4.389, 0.881, 6.046], [0.211, 5.694, 12.494], [1.199, 7.51, 10.744], [7.738, 1.363, 9.849], [3.386, 0.126, 7.087], [2.268, 2.109, 10.714], [0.512, 5.057, 10.04], [2.026, 5.938, 6.25], [8.316, 10.439, 11.867], [4.472, 9.143, 12.008], [6.794, 3.748, 9.229], [6.88, 1.986, 5.393], [7.811, 8.13, 5.628], [4.512, 8.522, 9.074], [0.859, 4.606, 8.546], [8.119, 2.548, 12.194], [1.172, 1.023, 11.18], [1.22, 8.806, 6.74], [1.167, 5.969, 11.294], [5.253, 5.344, 10.612], [9.922, 4.499, 6.003], [8.8, 5.603, 5.607], [1.813, 5.718, 7.851], [5.887, 7.891, 8.555], [6.226, 8.926, 15.923], [5.313, 4.7, 16.015], [5.428, 10.077, 12.836], [4.932, 5.23, 8.006], [3.539, 5.602, 5.784], [9.839, 9.16, 10.232], [1.219, 0.759, 12.765], [0.9, 5.006, 5.486], [4.594, 9.496, 10.378], [0.888, 8.837, 9.923], [7.672, 8.066, 10.316], [8.812, 8.118, 12.688], [4.967, 3.49, 6.092], [1.839, 7.519, 5.997], [0.018, 5.394, 17.232], [8.409, 1.913, 5.969], [7.998, 6.759, 7.844], [3.024, 1.074, 8.33], [6.238, 5.233, 23.092], [7.35, 3.483, 22.801], [4.576, 0.132, 20.426], [10.071, 10.481, 22.604], [0.586, 5.239, 20.751], [7.68, 1.734, 24.615], [8.557, 7.017, 15.336], [4.871, 1.73, 24.567], [10.07, 3.476, 22.599], [3.574, 10.48, 24.19], [3.458, 5.198, 20.947], [2.102, 10.48, 22.798], [7.351, 10.485, 22.802], [4.294, 6.944, 20.514], [0.986, 1.73, 23.08], [8.509, 1.619, 17.48], [0.988, 8.73, 23.083], [2.429, 8.731, 24.613], [2.429, 1.733, 24.606], [8.826, 3.48, 24.188], [0.988, 5.229, 23.081], [9.706, 3.494, 20.512], [1.23, 1.166, 17.093], [0.713, 8.664, 20.962], [6.239, 8.734, 23.09], [2.613, 0.134, 14.838], [7.092, 8.69, 19.316], [8.572, 5.246, 20.642], [4.822, 10.483, 22.607], [4.427, 3.554, 20.533], [9.811, 6.978, 20.564], [8.825, 10.483, 24.19], [7.682, 5.231, 24.617], [9.256, 8.856, 14.548], [10.123, 1.731, 24.56], [4.872, 5.232, 24.566], [2.1, 6.98, 22.799], [6.235, 1.734, 23.09], [5.832, 6.86, 19.19], [0.425, 3.325, 18.958], [3.574, 6.979, 24.191], [3.572, 3.48, 24.19], [1.941, 8.648, 19.044], [10.069, 6.979, 22.6], [4.872, 8.73, 24.563], [5.977, 1.84, 20.736], [2.429, 5.23, 24.612], [0.619, 10.37, 19.02], [3.347, 1.759, 20.758], [8.828, 6.981, 24.191], [7.682, 8.737, 24.617], [3.302, 0.348, 18.695], [9.852, 10.277, 20.579], [3.413, 8.856, 20.434], [4.821, 6.981, 22.606], [10.124, 5.228, 24.556], [4.821, 3.481, 22.608], [2.101, 3.482, 22.795], [10.124, 8.726, 24.559], [3.925, 2.105, 16.584], [4.965, 9.952, 16.206], [5.871, 8.851, 20.929], [0.65, 1.692, 20.95], [9.317, 6.892, 17.216], [8.68, 1.552, 20.639], [7.35, 6.984, 22.807], [1.811, 1.745, 19.256], [1.462, 5.208, 18.568], [0.67, 8.992, 14.018], [8.327, 6.969, 19.033], [7.112, 4.949, 14.049], [2.976, 3.473, 18.913], [9.958, 0.339, 17.03], [6.081, 0.109, 18.96], [8.556, 10.226, 18.918], [0.358, 7.271, 18.821], [7.872, 3.42, 19.233], [8.609, 8.663, 20.837], [5.427, 4.062, 18.685], [2.945, 9.252, 12.613], [6.766, 5.907, 15.499], [9.841, 8.88, 16.753], [3.21, 0.142, 16.592], [7.361, 9.616, 15.003], [5.757, 7.501, 15.236], [6.032, 5.046, 20.935], [2.658, 4.934, 16.91], [6.94, 8.506, 17.317], [2.409, 9.034, 17.133], [7.582, 5.475, 17.263], [2.825, 6.784, 19.043], [9.65, 0.397, 15.25], [7.496, 1.467, 19.155], [7.087, 5.27, 19.288], [8.404, 5.164, 11.843], [4.118, 3.859, 17.187], [6.59, 1.378, 13.918]]}, "structure_after_r2SCAN": {"cell_angstrom": [10.5, 10.5, 30.0], "elements": "Si O Si Si Si O O O O Si O O Si O O O O O Si O O Si O O Si Si O Si O Si O O O O Si O O Si O Si O O O Si Si O Si Si Si O Si O O O Si O O O O O O O O Si O O O O O Si O O Hf O Hf O O O O O O Hf O O O Hf Hf O Hf O O Hf Hf Hf O O Hf O Hf O O Hf Hf Hf O Hf O O O Hf O O Hf Hf Hf O O O O O O Hf O O Hf O O O O O O O O O O Hf O O Hf Hf O O O O Ta O O O O O O O Ta O Ta O O O O O O O O O Ta Ta Ba Ta Ba", "tags": "0000100111000100000111001101100111011011100001101100001110011011110010002212121222122121222221112111211221222211221221211221112222211111121111111111111111111111111111111", "positions_angstrom": [[8.664, 9.329, 6.376], [10.185, 8.838, 6.316], [7.684, 6.596, 6.23], [7.259, 2.282, 8.655], [8.674, 8.869, 11.303], [2.057, 10.131, 6.298], [5.978, 1.662, 7.862], [2.779, 5.601, 11.461], [4.801, 7.425, 11.988], [2.803, 2.381, 9.23], [9.453, 3.037, 5.383], [3.985, 9.291, 7.773], [4.941, 5.082, 6.403], [10.23, 1.463, 10.856], [10.035, 4.465, 7.632], [1.264, 8.725, 8.361], [8.048, 9.364, 7.896], [1.68, 3.224, 8.429], [7.469, 8.053, 8.696], [1.655, 10.116, 10.439], [3.668, 7.239, 9.603], [1.956, 9.804, 13.505], [6.226, 5.941, 5.886], [8.746, 0.332, 5.766], [5.269, 4.351, 9.305], [4.082, 6.413, 10.955], [8.416, 2.32, 7.54], [8.648, 1.349, 11.206], [4.186, 3.179, 9.442], [5.539, 1.998, 6.316], [4.389, 0.881, 6.046], [0.224, 5.676, 12.516], [1.196, 7.463, 10.727], [7.779, 1.36, 9.836], [3.386, 0.126, 7.087], [2.277, 2.066, 10.726], [0.514, 5.023, 10.056], [2.026, 5.938, 6.25], [8.303, 10.366, 11.841], [4.573, 9.071, 11.988], [6.792, 3.738, 9.24], [6.88, 1.986, 5.393], [7.811, 8.13, 5.628], [4.512, 8.522, 9.074], [0.859, 4.606, 8.546], [8.148, 2.454, 12.216], [1.221, 0.954, 11.226], [1.22, 8.806, 6.74], [1.177, 5.941, 11.309], [5.249, 5.308, 10.604], [9.922, 4.499, 6.003], [8.8, 5.603, 5.607], [1.813, 5.718, 7.851], [5.887, 7.891, 8.555], [6.456, 8.546, 15.922], [5.629, 4.266, 16.023], [5.53, 9.939, 12.875], [4.932, 5.23, 8.006], [3.539, 5.602, 5.784], [9.852, 9.116, 10.229], [1.325, 0.644, 12.812], [0.9, 5.006, 5.486], [4.662, 9.484, 10.379], [0.901, 8.799, 9.92], [7.684, 8.015, 10.312], [8.862, 8.025, 12.656], [4.967, 3.49, 6.092], [1.839, 7.519, 5.997], [0.327, 4.995, 17.207], [8.409, 1.913, 5.969], [7.998, 6.759, 7.844], [3.024, 1.074, 8.33], [6.539, 4.801, 23.09], [7.651, 3.051, 22.8], [4.858, -0.307, 20.418], [10.372, 10.049, 22.602], [0.885, 4.818, 20.772], [7.981, 1.302, 24.614], [8.817, 6.66, 15.334], [5.172, 1.298, 24.566], [10.371, 3.044, 22.598], [3.875, 10.048, 24.189], [3.768, 4.769, 20.948], [2.403, 10.048, 22.797], [7.652, 10.053, 22.801], [4.601, 6.515, 20.514], [1.287, 1.298, 23.079], [8.797, 1.21, 17.515], [1.289, 8.298, 23.082], [2.73, 8.299, 24.612], [2.73, 1.301, 24.605], [9.127, 3.048, 24.187], [1.289, 4.797, 23.08], [10.01, 3.082, 20.508], [1.512, 0.775, 17.118], [1.021, 8.238, 20.965], [6.54, 8.302, 23.088], [2.758, -0.181, 14.847], [7.38, 8.259, 19.313], [8.881, 4.843, 20.627], [5.123, 10.051, 22.606], [4.738, 3.134, 20.529], [10.131, 6.558, 20.548], [9.126, 10.051, 24.189], [7.983, 4.8, 24.616], [9.438, 8.518, 14.525], [10.424, 1.299, 24.559], [5.173, 4.8, 24.565], [2.401, 6.548, 22.798], [6.536, 1.302, 23.09], [6.142, 6.432, 19.196], [0.731, 2.923, 18.961], [3.875, 6.548, 24.19], [3.873, 3.048, 24.189], [2.252, 8.251, 19.034], [10.37, 6.547, 22.598], [5.173, 8.298, 24.562], [6.288, 1.426, 20.756], [2.73, 4.798, 24.611], [0.904, 9.954, 19.033], [3.658, 1.329, 20.752], [9.129, 6.549, 24.19], [7.983, 8.305, 24.616], [3.56, -0.128, 18.703], [10.146, 9.845, 20.583], [3.717, 8.43, 20.451], [5.122, 6.549, 22.606], [10.425, 4.797, 24.555], [5.122, 3.049, 22.607], [2.402, 3.05, 22.794], [10.425, 8.294, 24.558], [4.221, 1.662, 16.615], [5.165, 9.525, 16.189], [6.17, 8.41, 20.935], [0.96, 1.272, 20.949], [9.629, 6.492, 17.194], [8.99, 1.133, 20.659], [7.651, 6.552, 22.806], [2.11, 1.328, 19.258], [1.775, 4.8, 18.529], [0.813, 8.761, 13.934], [8.641, 6.562, 19.015], [7.357, 4.652, 14.013], [3.286, 3.047, 18.915], [10.228, -0.043, 17.017], [6.362, -0.312, 18.982], [8.821, 9.809, 18.955], [0.668, 6.871, 18.806], [8.189, 3.002, 19.247], [8.912, 8.223, 20.841], [5.742, 3.639, 18.678], [3.032, 9.153, 12.528], [7.032, 5.539, 15.495], [10.096, 8.514, 16.771], [3.427, -0.267, 16.566], [7.573, 9.29, 15.028], [6.012, 7.118, 15.225], [6.344, 4.623, 20.934], [2.983, 4.531, 16.917], [7.161, 8.115, 17.321], [2.627, 8.62, 17.101], [7.881, 5.08, 17.262], [3.132, 6.379, 19.051], [9.875, 0.055, 15.259], [7.788, 1.044, 19.189], [7.408, 4.854, 19.268], [8.468, 5.038, 11.723], [4.427, 3.428, 17.183], [6.775, 1.157, 13.966]]}, "run_times": ["melt and quench of 2 cells with the learned potential PET-MAD, 64 runs (169 atoms): 2,035 to 5,130 s each on 4 vCPUs (AMD EPYC, Intel Xeon).", "r²SCAN relaxation, 128 runs (169 atoms): 124 to 1,449 s each on 16 vCPUs (AMD EPYC, Intel Xeon).", "HSE06 single point, 4 runs (169 atoms): 440 to 736 s each on 16 vCPUs (AMD EPYC, Intel Xeon)."]}